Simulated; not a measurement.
{"formula": "RbSc(SeO3)2", "space_group": "P6_3mc", "property": "relaxed structure and ground state", "method": {"name": "r²SCAN0", "program": "dft", "in_general": "The crystal is relaxed with density functional theory in a plane-wave PAW code, using r²SCAN0, a hybrid of r²SCAN with a quarter of exact exchange, with spin. DFT starts from a learned potential's guess (PET-MAD or PET-OMat) where that lies near the starting structure, and from the starting structure too where the guess goes far. A few collinear magnetic orders are tried wherever a moment survives, and the relaxation keeps the starting symmetry unless such an order lowers it. All this is at 0 K, for perfectly ordered crystals, without zero-point energy, spin–orbit coupling, a Hubbard U or long-range dispersion forces. Here r²SCAN relaxes each crystal first and searches its magnetic orders. r²SCAN0 then relaxes it again on a coarser k-mesh, and its energy is corrected to the usual mesh by the change that r²SCAN shows between the two. In HSE06, where we tested it, that leaves an error of about 2 meV per atom in an insulator, and up to 20 in a metal. Where both functionals give a crystal no moments and a gap of over 0.15 eV, and r²SCAN shows that the coarser mesh displaces its structure, that is corrected in the same way."}, "structure": {"cell": {"a": 5.584, "c": 12.278}, "sites": [["Rb", "2b", "1/3", "2/3", 0], ["Sc", "2b", "1/3", "2/3", 0.3084], ["Se", "2a", 0, 0, 0.3431], ["Se", "2b", "1/3", "2/3", 0.6534], ["O", "6c", 0.155, 0.845, 0.4063], ["O", "6c", 0.4894, 0.5106, 0.7119]], "relaxed_in": "r²SCAN0", "starting_structure": "a measured one from the Crystallography Open Database", "before_relaxation": {"space_group": "P6_3mc", "cell": {"a": 5.593, "c": 12.233}, "sites": [["Rb", "2b", "1/3", "2/3", 0], ["Sc", "2b", "1/3", "2/3", 0.31], ["Se", "2a", 0, 0, 0.346], ["Se", "2b", "1/3", "2/3", 0.6551], ["O", "6c", 0.1559, 0.8441, 0.4097], ["O", "6c", 0.4894, 0.5106, 0.7129]]}}, "values": {"volume_Å3_per_atom": 16.58, "density_g_per_cm3": 3.85, "formation_energy_eV_per_atom": -1.898, "band_gap_eV": 7.08, "least_direct_gap_eV": 7.11, "magnetic_order": "none"}, "measured": ["Measured at 298 K: a = 5.593 Å and c = 12.233 Å (Song and Ok, Inorganic Chemistry, 2015; COD 4342920). The relaxed volume is 0.1% larger. In the measured cell, the relaxed fractional coordinates put every atom within 0.03 Å of its measured place."], "notes_on_the_results": {"notes": ["Relaxed RbSc(SeO₃)₂: space group P6_3mc, 20 atoms in the primitive cell, 16.58 Å³ per atom, 3.85 g/cm³", "Neighbours: Rb has 9 O (6 at 3.02 and 3 at 3.12 Å). Sc has 6 O (3 at 2.08 and 3 at 2.10 Å) [ScO₆ octahedron]. Se1 has 3 O at 1.69 Å [SeO₃ trigonal pyramid]. Se2 has 3 O at 1.67 Å [SeO₃ trigonal pyramid]. O1 has 1 Se at 1.69 Å, 1 Sc at 2.10 Å (Se–O–Sc 118°) and 2 Rb at 3.02 Å. O2 has 1 Se at 1.67 Å, 1 Sc at 2.08 Å (Se–O–Sc 171°) and 1 Rb at 3.12 Å. The shortest Rb–Sc distance is 3.79 Å.", "Formation energy: −1.898 eV per atom, from bcc Rb (space group Im-3m), hcp Sc (space group P6_3/mmc, ferromagnetic in the lowest state that our search found in r²SCAN0, unlike the real metal), trigonal Se (space group P3_121) and O₂ molecules.", "Magnetism: no moments.", "r²SCAN had relaxed the crystal to 16.78 Å³ per atom.", "Band gap (r²SCAN0): 7.08 eV, indirect, from a point near k = (0.12, 0, 0) to M. The least direct gap is 7.11 eV, at Γ. On this structure r²SCAN's gap is 4.79 eV, from a point near k = (0.12, 0, 0) to Γ, and its least direct gap is 4.80 eV. Here k is in the reciprocal axes of the conventional cell."]}, "run_times": {"this_calculation": ["r²SCAN single point, 4 runs (20 atoms): from 10 s (18 k-points) to 20 s (147 k-points) on 4 vCPUs, summing to 56 s.", "r²SCAN relaxation (20 atoms, 32 k-points, 5 steps): 11 s on 4 vCPUs (AMD EPYC).", "r²SCAN0 relaxation (20 atoms, 18 k-points, 6 steps): 58 s on 16 vCPUs (AMD EPYC).", "r²SCAN single point with band energies (20 atoms, 32 k-points, bands at 37 k-points): 17 s on 16 vCPUs (AMD EPYC).", "r²SCAN single point with band energies (20 atoms, 32 k-points, bands at 13 k-points): 18 s on 4 vCPUs (Intel Xeon).", "r²SCAN0 single point with band energies (20 atoms, 32 k-points, bands at 1 k-point): 48 s on 16 vCPUs (Intel Xeon).", "Together these used 38 vCPU-minutes."]}}